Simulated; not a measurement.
{"defect": "interstitial H", "place": "8.6 Å from the electrode's outer plane at interface 1, in the amorphous Al₂O₃", "stack": "amorphous Al₂O₃ between W(110) electrodes with 6.2 more O per nm²", "series": ["Interstitial H, in a stack of amorphous Al₂O₃ between W(110) electrodes with 6.2 more O per nm², by its depth", "Interstitials in the middle of the oxide, in a stack of amorphous Al₂O₃ between W(110) electrodes with 6.2 more O per nm², by the element", "Interstitial H in the middle of the oxide, for amorphous Al₂O₃ between electrodes, by the electrode"], "model": "The clean cell has 259 atoms and an area of 114 Å², with sides of 10.4 and 11.0 Å. It repeats the electrode and the oxide with no vacuum, so it's a shorted capacitor with two interfaces, whose outer planes of metal are 19.1 Å apart. The electrode is 5 atomic planes of bcc W(110). It has r²SCAN's lattice. The oxide has 7 O atoms beyond its formula for each interface. So thin a glass lies partly in layers along the electrodes. The learned potential PET-MAD melted the oxide and cooled it over 19 ps to its bulk's density, with springs that kept the electrode whole and the layers from mixing. r²SCAN took the lowest of 3 such stacks, tried 14 local disturbances on it (none of the last round lowered it by over 0.06 eV), and relaxed its atoms and period. It is one model, and a real interface has many structures. A barrier comes from a straight line through the oxide's inner potentials, extended towards the metal, though in a glass they can bend. ", "method": "Plane-wave PAW DFT, with waves that fade out about a cutoff of 510 eV and end at 561, a shifted 2×2×1 k-mesh and 0.2 eV of Gaussian smearing, extrapolated to none. The meta-GGA r²SCAN and the screened hybrid HSE06 each relaxed all the atoms, and the meta-GGA LAK is a single point on r²SCAN's structures. Each functional's last run had a search for lower electronic states, and a free spin unless a note says otherwise. A hybrid gives the oxide the widest gap of these, and is the least suited to the metal. The learned potential PET-MAD relaxed 26 starts at this site. r²SCAN relaxed 3 of the resulting forms, and then the lowest with its ions moved as for a higher and a lower charge. HSE06 began from r²SCAN's lowest, from any near rival of another charge, and with those moves if a level lay near the Fermi level. Before r²SCAN's lowest form was chosen, another learned potential relaxed 64 distortions of the best so far, and r²SCAN relaxed 1 of the new forms that it gave. The lattice is the clean stack's. Every formation energy includes r²SCAN's step to a 4×4×1 mesh, which is +0.01 eV. The oxide's band edges are its bulk's in the same functional, lined up by the potential at its inner atoms. A glass's lie in the tails of its bands. The cell is neutral, so any charge on the defect comes from the electrodes, whose Fermi level sets it. Every value is for this cell's 8.8 × 10¹³ defects per cm², with no correction to a lone defect. Inside the oxide that density favours smaller charges, lowers a positive defect's levels and raises a negative one's. No value has vibrations or temperature.", "known_errors": "Against 10 measured barriers for electrons, in stacks with stoichiometric interfaces, HSE06 was 1.34 eV off on average (42% of their size), mostly too low. That failed our check, as it did no better between like cases than predicting no change. Against 8 measured barriers for electrons, in stacks with oxidised interfaces, HSE06 was 0.80 eV off on average (25% of their size), mostly too low. That failed our check, as it did no better between like cases than predicting no change. A defect's shift of the barrier had the measured sign in 9 of 9 cases in HSE06, as a median over sites, though 7 of those medians were under 0.1 eV. No formation energy or size of a shift was checked. Where this model's barriers differ from a real gate's, a defect inside the oxide can take another charge there, and its energy differs by about its charge times that. In r²SCAN, doubling the cell's area (at one k-point) lowered the formation energies of charged defects inside the oxide by 0.07 to 0.21 eV in HfO₂ (four cases, averaging 3.5% of their mean size) and by 0.4 to 0.5 eV in SiO₂ (three, 23%). It moved two in amorphous Al₂O₃ by −0.1 and +0.7 eV, the second of which had rebuilt the small cell's glass, and two at an interface by up to 0.06 eV. A harder search, from other random starts, agreed within 0.02 eV in 22 of 23 sampled cases, and lowered one O vacancy in a glass by 1.4 eV (23%). Both used only PET-MAD. Further starts from another learned potential lowered 5 of 50 cases by over 0.1 eV, by a median of 0.4 eV (19%) and up to 4.8, and the method says whether this case had those. No search annealed, so a lower form can still be missed, above all in a glass.", "notes": ["By a continuum model that is good to about a factor of two, with a charge of −1 its periodic copies raise the formation energy by roughly 0.1 eV, against a lone defect's between the same electrodes.", "Only places within 3 to 4 Å of one void were tried, and in a glass a search from 1 Å away has ended half an eV apart.", "In LAK the program warned that some Bader basins are unstable, as they can be in a metal, so those atoms' charges are less sure."], "conventions": "A formation energy exchanges atoms with H₂ molecules. Edges and peaks count from the Fermi level, and the near atoms' places from the defect, with z rising through the oxide from interface 1 to 2. The barrier runs from the Fermi level to the oxide's conduction edge, and HSE06's is for its own relaxed stack. The bands' shift fades towards a far electrode because the two are shorted. A peak is one in the density of Kohn–Sham states on the oxide's atoms near the defect, between −5 and +2.8 eV, and isn't a charge transition level. An orbital of both spins that lay wholly on those atoms would count as two states. The defect's charge state counts from the clean site, and is inferred from the count of electrons, the spin and the electrode's gain of Bader electrons, where those agree. Other charge states are given if they were found within 0.7 eV in r²SCAN, or 0.35 in HSE06. The electrode's gain is a tenth to four fifths of the charge, since the oxide's polarisation offsets part of it, and its outer layer can take part.", "formation_energy_eV": {"HSE06": -0.63, "LAK": -0.76, "r²SCAN": -0.68}, "inferred_charge_state": {"HSE06": "−1", "LAK": "−1", "r²SCAN": "−1"}, "electron_barrier_of_the_clean_interface_eV": {"HSE06": 1.33, "LAK": 1.11, "r²SCAN": 1.11}, "agreement_of_the_functionals": {"formation_energy": "the same sign in all, with a spread of 0.13 eV, or 19% of its mean size"}, "relaxed_structure": {"HSE06": {"bonds_angstrom": {"H260": {"Al197": 1.6}}, "broken_bonds_angstrom": {"O175–Al197": 3.34}, "largest_move_of_a_host_atom_angstrom": {"within 5 Å": 1.22, "beyond": 0.23}, "near_atoms_angstrom": {"H260": [0.0, 0.0, 0.0], "Al197": [1.01, 1.17, -0.43], "O175": [1.2, -2.14, 0.02], "O132": [-0.78, 2.33, -0.28], "Al146": [0.05, -2.2, 1.3], "O109": [-0.11, -0.86, 2.44], "Al193": [-0.14, -2.28, -1.32], "O97": [0.54, 1.39, -2.25], "O115": [2.61, 0.4, -0.67], "O94": [-1.2, -2.59, 0.12], "O169": [1.24, -1.31, -2.25], "Al126": [-1.16, 1.89, -1.95], "Al105": [2.61, -1.37, -0.69], "O87": [1.68, 2.43, 0.67], "Al142": [-2.01, 2.01, 1.12], "O139": [-2.11, 0.43, -2.27], "O166": [2.6, 0.3, 2.26]}}, "r²SCAN": {"bonds_angstrom": {"H260": {"Al197": 1.6}}, "broken_bonds_angstrom": {"O175–Al197": 3.34}, "largest_move_of_a_host_atom_angstrom": {"within 5 Å": 1.21, "beyond": 0.24}}}, "other_minima_without_the_electronic_search": {"r²SCAN": [{"eV_higher": 0.35, "bonded_to": "one Al"}, {"eV_higher": 1.09, "bonded_to": "one O"}, {"eV_higher": 1.6, "bonded_to": "one O"}]}, "electrons": {"HSE06": {"oxide_edges_nearest_the_defect_in_the_clean_stack_eV": {"valence": -4.03, "conduction": 1.4}, "those_edges_as_the_layer_of_defects_shifts_them_eV": {"valence": -3.47, "conduction": 1.97}, "peaks_that_it_adds_in_that_gap": "none found", "bader_electrons_gained_by_the_electrode": -0.47, "bader_charges": {"H260": -0.75, "Al197": 2.51}, "their_changes_from_the_clean_stack": {"Al197": -0.06}, "spin_on_the_near_atoms_muB": 0.0, "shift_of_the_oxide's_bands_eV_by_distance_from_that_interface": {"4 Å": 0.26, "6 Å": 0.53, "10 Å": 0.59, "13 Å": 0.38, "16 Å": 0.18}}, "LAK": {"oxide_edges_nearest_the_defect_in_the_clean_stack_eV": {"valence": -3.31, "conduction": 1.17}, "those_edges_as_the_layer_of_defects_shifts_them_eV": {"valence": -2.74, "conduction": 1.74}, "peaks_that_it_adds_in_that_gap": "none found", "bader_electrons_gained_by_the_electrode": -0.5, "bader_charges": {"H260": -0.78, "Al197": 2.54}, "their_changes_from_the_clean_stack": {"Al197": -0.05}, "spin_on_the_near_atoms_muB": 0.0, "shift_of_the_oxide's_bands_eV_by_distance_from_that_interface": {"4 Å": 0.27, "6 Å": 0.53, "10 Å": 0.59, "13 Å": 0.39, "16 Å": 0.19}}, "r²SCAN": {"oxide_edges_nearest_the_defect_in_the_clean_stack_eV": {"valence": -3.2, "conduction": 1.17}, "those_edges_as_the_layer_of_defects_shifts_them_eV": {"valence": -2.64, "conduction": 1.73}, "peaks_that_it_adds_in_that_gap": "none found", "bader_electrons_gained_by_the_electrode": -0.47, "bader_charges": {"H260": -0.77, "Al197": 2.53}, "their_changes_from_the_clean_stack": {"Al197": -0.06}, "spin_on_the_near_atoms_muB": 0.0, "shift_of_the_oxide's_bands_eV_by_distance_from_that_interface": {"4 Å": 0.26, "6 Å": 0.53, "10 Å": 0.58, "13 Å": 0.39, "16 Å": 0.19}}}, "run_times": ["search of the defect's forms with the learned potential PET-MAD (260 atoms): 382 s on 16 vCPUs (Intel Xeon).", "relaxation with r²SCAN (259 atoms): 66 s on 16 vCPUs (AMD EPYC).", "single point with r²SCAN, 4 runs (259 to 260 atoms): 133 to 493 s each on 32 vCPUs (AMD EPYC).", "relaxation with r²SCAN, 6 runs (260 atoms): 301 to 885 s each on 32 vCPUs (AMD EPYC, Intel Xeon).", "relaxations with a learned potential, and not DFT (260 atoms): 14 s on one shared H100.", "single point with HSE06, 3 runs (259 to 260 atoms): 111 to 139 s each on one H200.", "relaxation with HSE06, 2 runs (259 to 260 atoms): 29 to 30 s each on one H200.", "single point with LAK, 2 runs (259 to 260 atoms): 511 to 888 s each on 32 vCPUs (AMD EPYC)."]}